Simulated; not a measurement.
{"formula": "K8NbPbAs5", "space_group": "C2/c", "property": "Bader charges", "method": {"name": "r²SCAN+rVV10, with Bader's analysis of the density", "program": "our DFT code", "known_error": "In our tests on over 100 crystals, our DFT code's and VASP's mean charges of an element differed by 0.01 e in the median, and by about 0.3 e at most, in perchlorates, where our DFT code's match a calculation with all the electrons."}, "notes": ["Sites are numbered by element in the order of the structure's list, and are given only where an element's atoms differ by 0.05 e or more.", "A Bader charge is not an oxidation state: in a salt it's usually smaller, and in an alloy it also counts how the atoms share the space.", "Our own script averages the atoms' charges, and gives any maximum of the density on a bond between two like atoms of a non-metal or metalloid to those atoms.", "The values leave out spin–orbit coupling."], "caution": "The crystal's structure or ground state is in some doubt; see the notes after the results.", "structure": {"cell": {"a": 31.476, "b": 9.311, "c": 13.365, "beta": 95.51}, "sites": [["K", "8f", 0.0192, 0.118, 0.3914], ["K", "8f", 0.0397, 0.4742, 0.1212], ["K", "8f", 0.0643, 0.171, 0.71], ["K", "8f", 0.1147, 0.4625, 0.8994], ["K", "8f", 0.1508, 0.1701, 0.4609], ["K", "8f", 0.1767, 0.0432, 0.7199], ["K", "8f", 0.224, 0.344, 0.8331], ["K", "8f", 0.2346, 0.4605, 0.5541], ["Nb", "8f", 0.157, 0.3383, 0.1825], ["Pb", "8f", 0.0899, 0.1116, 0.0353], ["As", "8f", 0.0285, 0.2592, 0.9217], ["As", "8f", 0.0934, 0.2053, 0.2391], ["As", "8f", 0.1416, 0.404, 0.6502], ["As", "8f", 0.1763, 0.2031, 0.0269], ["As", "8f", 0.2162, 0.3135, 0.3156]], "relaxed_in": "r²SCAN+rVV10", "starting_structure": "a measured one from the Crystallography Open Database"}, "values": {"mean_charges_e": {"K": 0.75, "Nb": 1.3, "Pb": 0.06, "As": -1.47}, "charges_of_unlike_sites_e": {"As1": -1.5, "As2": -1.37, "As3": -1.56, "As4": -1.36, "As5": -1.55}, "mean_basin_volumes_Å3": {"K": 24.0, "Nb": 17.7, "Pb": 37.2, "As": 48.0}}, "ground_state": {"method": "r²SCAN+rVV10", "program": "our DFT code", "energy_above_hull_meV_per_atom": 0, "magnetic_order": "none"}, "notes_on_the_results": {"notes": ["The remaining notes are on the crystal's structure and ground state.", "Spin–orbit coupling narrows the gap in r²SCAN+rVV10 little, if at all. In our tests on such compounds of Pb, Bi or Po, that gap was typically 20 to 30% narrower than HSE06's, which may itself be too wide."]}, "run_times": {"this_property": ["Our DFT code, r²SCAN+rVV10 single point with Bader charges (60 atoms, 24 k-points): 2.3 min on 16 vCPUs (Intel Xeon)."]}}